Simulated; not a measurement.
{"formula": "Zn3GaAlSe6", "space_group": "R3", "property": "surface energy and band edges", "of": {"face": "(1 1 -2 0)", "terminations": ["GaAlSe3, with Zn2Se3 at 1.12 Å beneath it as cut", "Zn, with Zn2Se3 at 0.17 Å beneath it as cut"]}, "method": {"name": "r²SCAN on a slab, with HSE06 for the band edges that are marked so", "program": "dft", "known_error": "In our tests on ten faces, ionisation energies were on average 0.4 eV off in HSE06 and 0.8 in r²SCAN, and up to 1.1 and 1.7 too low (MgO), and seven faces' affinities 0.3 and 0.4 eV off on average, and up to 0.9 and 1.2; the surface energy is untested."}, "notes": ["The band edges are the crystal's own, and leave out the face's states in the gap, which either side may hold.", "The cut breaks 3.9 Zn–Se (2.37 to 2.52 Å), 1.3 Al–Se (2.41 Å) and 1.3 Ga–Se (2.42 Å) bonds per nm², for the two new faces together.", "The slab's two sides differ, so its energy and stress are their means, and any pair of numbers is in the order of the terminations.", "The slab is bare and stoichiometric. A learned potential (PET-OMat) chose its cut and starting positions, from which r²SCAN relaxed it, with its middle held. A reconstruction may have been missed.", "The remaining notes are on the crystal's structure and ground state.", "The gap in r²SCAN is typically 20 to 30% too narrow, by our tests."], "structure": {"cell": {"a": 6.867, "c": 19.354}, "sites": [["Zn", "9b", 0.0057, 0.3154, 0], ["Ga", "3a", 0, 0, 0.1647], ["Al", "3a", 0, 0, 0.5006], ["Se", "3a", 0, 0, 0.2907], ["Se", "3a", 0, 0, 0.6261], ["Se", "3a", 0, 0, 0.9478], ["Se", "9b", 0.0005, 0.3363, 0.127]], "relaxed_in": "r²SCAN", "starting_structure": "a calculated one, made by putting other elements into a structure from the Materials Project or the Crystallography Open Database and relaxing it with the learned potential PET-OMat", "slab": {"atoms": 55, "thickness_A": 17.2, "surface_cell": {"a": 7.57, "b": 10.22, "gamma": 82.4}}}, "values": {"mean_surface_energy_J_per_m2": 0.47, "ionisation_energy_eV": [6.41, 6.1], "electron_affinity_eV": [4.31, 4.0], "ionisation_energy_hse06_eV": [6.76, 6.42], "electron_affinity_hse06_eV": [4.18, 3.83], "filled_surface_states_above_valence_top_eV": 0.82, "mean_tensile_surface_stress_averaged_over_directions_N_per_m": -0.1, "outer_atoms_move_out_from_slab_middle_A": [{"Ga": -0.61, "Al": -0.69, "Se": {"least": 0.05, "greatest": 0.43}}, {"Zn": -0.66}]}, "ground_state": {"method": "r²SCAN", "program": "dft", "energy_above_hull_meV_per_atom": 22, "magnetic_order": "none"}, "notes_on_the_results": {"notes": ["Another cut of this face gives 0.48 J/m², as the mean of its two sides."]}, "run_times": {"this_property": ["The learned potential PET-OMat, first guess at the structure, which DFT may not use (11 atoms): 9 s on 4 vCPUs (AMD EPYC).", "The learned potential PET-OMat, screening and relaxations of candidate slabs, 4 runs (at most 128 atoms): from 63 s (1 face) to 6.3 min (13 faces) on 16 vCPUs (AMD EPYC), summing to 10 min.", "r²SCAN single point, 23 runs: from 18 s (33 atoms, 6 k-points, cell with vacuum) to 11 min (132 atoms, 20 k-points, cell with vacuum) on 16 vCPUs (AMD EPYC), summing to 39 min.", "r²SCAN single point, 7 runs: from 16 s (11 atoms, 42 k-points) to 71 s (22 atoms, 32 k-points) on 4 vCPUs, summing to 4.2 min.", "r²SCAN relaxation in a fixed cell, 7 runs (cell with vacuum): from 29 s (33 atoms, 6 k-points, 6 steps) to 4.2 min (132 atoms, 4 k-points, 6 steps) on 16 vCPUs (AMD EPYC), summing to 11 min.", "r²SCAN single point with band energies, 3 runs (6 k-points, cell with vacuum): from 52 s (55 atoms, bands at 17 k-points) to 8.2 min (132 atoms, bands at 14 k-points) on 16 vCPUs (AMD EPYC), summing to 11 min.", "r²SCAN single point with band energies, 2 runs (11 atoms, bands at 1 k-point): 8 s (3×3×3 k-mesh) and 10 s (50 k-points) on 4 vCPUs (AMD EPYC).", "HSE06 single point with band energies (11 atoms, 50 k-points, bands at 2 k-points): 36 s on 16 vCPUs (AMD EPYC).", "HSE06 single point, 3 runs (4 k-points, cell with vacuum): from 75 s (33 atoms) to 15 min (88 atoms) on 16 vCPUs (AMD EPYC), summing to 17 min.", "Together these used 24 vCPU-hours.", "These runs were for 7 cuts of its faces together."]}}